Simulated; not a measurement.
{"formula": "Ru2Rh2Pt", "space_group": "P-3m1", "property": "orbital make-up of the electronic states", "method": {"name": "r²SCAN, with Löwdin's projections of the states", "program": "our DFT code", "known_error": "In our tests on 61 crystals, our DFT code and VASP agreed within 0.05 eV on a centre and 1 point on a share nine times in ten, but another choice of orbitals often changes a share by 10 to 60% of itself, and typically moves a centre by 0.1 eV, or by 0.3 for an early metal's d and 0.7 for a metal's p."}, "notes": ["Our DFT code projects the states on free atoms' orbitals, made orthogonal by Löwdin's method, and our own script averages over energy, so counts and shares are approximate.", "A shell's centre is the mean energy of the middle 80% of its filled states, over all its element's atoms, and its marks are the means around their 10% and 90% points. Its count includes its share of the bonds, so a formally empty shell has one too.", "Energies are from the Fermi level, and states are counted down to −12 eV. A shell may have gaps between its marks, so its centre is a mean and needn't be a level. Weight in a distant band can pull a mark far out, and the centre too.", "Densities of states are of both spins, and are converged to about 5%, except beside narrow peaks and in dips. Those at the Fermi level are averaged over about 0.1 eV, so beside a steep edge they take in its tail.", "The rest of the states lies in shells that aren't named, such as most elements' outer s, or in no orbital, as between the atoms. Most metals' empty p shells aren't projected on, so their neighbours' counts and shares take in part of that weight.", "These states are calculated without spin–orbit coupling, which would split Pt 5d."], "structure": {"cell": {"a": 2.712, "c": 10.958}, "sites": [["Ru", "2d", "1/3", "2/3", 0.4051], ["Rh", "2d", "1/3", "2/3", 0.7883], ["Pt", "1a", 0, 0, 0]], "relaxed_in": "r²SCAN", "starting_structure": "a calculated one from the Alexandria database"}, "values": {"filled_shells": {"Ru 4d": {"electrons_per_atom": 7.1, "centre_eV": -3.53, "lower_mark_eV": -6.0, "upper_mark_eV": -1.0}, "Rh 4d": {"electrons_per_atom": 8.1, "centre_eV": -3.13, "lower_mark_eV": -5.7, "upper_mark_eV": -0.8}, "Pt 5d": {"electrons_per_atom": 8.9, "centre_eV": -3.7, "lower_mark_eV": -6.2, "upper_mark_eV": -1.0}}, "states_at_the_fermi_level_per_eV_per_atom": 0.95, "mean_states_per_eV_per_atom_in_ranges_from_the_fermi_level": {"−1.5 to 0 eV": 1.02, "−0.3 to 0 eV": 0.82, "0 to 0.3 eV": 1.35, "0 to 1.5 eV": 1.17}, "shares_at_the_fermi_level_percent": {"Rh 4d": 44, "Ru 4d": 34, "Pt 5d": 16, "the rest": 6}, "states_at_the_fermi_level_per_eV_per_atom_of_its_element": {"Ru 4d": 0.82, "Rh 4d": 1.06, "Pt 5d": 0.74}}, "ground_state": {"method": "r²SCAN", "program": "our DFT code", "energy_above_hull_meV_per_atom": 0, "magnetic_order": "none"}, "notes_on_the_results": {"notes": ["Within 1.5 eV of the Fermi level the density of states, per eV and atom and averaged over about 0.1 eV, is highest (1.50) at +0.25 eV. Within 1.5 eV of the Fermi level it is lowest (0.44) at the upper end of that range."]}, "run_times": {"this_property": ["Our DFT code, r²SCAN single point with density of states (5 atoms, 900 k-points, 4,704-point k-mesh for the density of states): 27 s on 4 vCPUs (AMD EPYC)."]}}